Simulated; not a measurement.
{"formula": "C10H7ClN4O7", "space_group": "P-1", "property": "effective masses", "method": {"name": "r²SCAN+rVV10 without spin–orbit coupling or phonons, as the bare bands' conductivity masses, averaged over each edge's carriers at 300 K", "program": "The DFT code and BoltzTraP2 26.3.1"}, "notes": ["A carrier's mass is the harmonic mean over directions.", "The distance to the next band is the least at one k-point, among the states within 0.1 eV of the edge.", "A density-of-states mass gives the effective density of states at 300 K, and can lie under the conductivity mass where a band isn't parabolic.", "Values are capped at 50 mₑ. A heavier mass is only rough, and the interpolation's noise can make it far too light.", "Coordinates of k are in the reciprocal axes of the conventional cell.", "The remaining notes are on the crystal's structure and ground state.", "In a crystal of molecules, the gap in r²SCAN+rVV10 was typically 35 to 45% narrower than by G₀W₀ in our tests."], "caution": "Some of these results are doubtful; see the notes after them.", "values": {"electron_mass_mₑ": 23, "electron_masses_by_direction_mₑ": {"along a": 8.7, "at 9° from [011]": "over 50", "at 8° from [01−1]": "over 50"}, "electron_density_of_states_mass_mₑ": 13, "effective_density_of_conduction_states_at_300_K_per_cm3": 1.1e+21, "conduction_bottom_at": "zone-boundary point k = (0, 0.5, 0)", "distance_to_the_next_conduction_band_eV": 0.08, "hole_mass_mₑ": 18, "hole_masses_by_direction_mₑ": {"at 10° from a": 10, "at 12° from b": 22, "at 16° from the normal to the ab plane": 36}, "hole_density_of_states_mass_mₑ": 9.4, "effective_density_of_valence_states_at_300_K_per_cm3": 7.2e+20, "valence_top_at": "zone-boundary point k = (0.5, −0.5, 0)", "distance_to_the_next_valence_band_eV": 0.0}, "structure": {"cell": {"a": 7.127, "b": 9.334, "c": 9.227, "alpha": 83.56, "beta": 86.75, "gamma": 90.1}, "sites": [["C", "2i", 0.0041, 0.2179, 0.3701], ["C", "2i", 0.0106, 0.0025, 0.7487], ["C", "2i", 0.0812, 0.0847, 0.3389], ["C", "2i", 0.1745, 0.955, 0.8097], ["C", "2i", 0.1648, 0.7412, 0.6927], ["C", "2i", 0.1938, 0.5664, 0.1094], ["C", "2i", 0.2394, 0.2635, 0.5123], ["C", "2i", 0.2556, 0.8223, 0.7835], ["C", "2i", 0.2583, 0.0422, 0.4009], ["C", "2i", 0.3398, 0.6095, 0.2057], ["H", "2i", 0.0478, 0.8946, 0.2288], ["H", "2i", 0.0892, 0.4027, 0.0308], ["H", "2i", 0.3144, 0.5508, 0.3142], ["H", "2i", 0.3082, 0.3284, 0.5841], ["H", "2i", 0.3363, 0.7249, 0.2128], ["H", "2i", 0.4538, 0.1156, 0.5347], ["H", "2i", 0.4788, 0.5793, 0.1636], ["O", "2i", 0.0815, 0.6518, 0.0518], ["O", "2i", 0.1956, 0.4281, 0.092], ["O", "2i", 0.1902, 0.4962, 0.7389], ["O", "2i", 0.299, -0.0126, 0.0275], ["O", "2i", 0.2785, 0.174, 0.8652], ["O", "2i", 0.3424, 0.9299, 0.3817], ["O", "2i", 0.3648, 0.6061, 0.5601], ["N", "2i", 0.0823, 0.3068, 0.4584], ["N", "2i", 0.2593, 0.0458, 0.9081], ["N", "2i", 0.2463, 0.6033, 0.6608], ["N", "2i", 0.3273, 0.1395, 0.4866], ["Cl", "2i", 0.4612, 0.7617, 0.8529]], "relaxed_in": "r²SCAN+rVV10", "starting_structure": "a measured one from the Crystallography Open Database"}, "ground_state": {"method": "r²SCAN+rVV10", "program": "dft", "energy_above_hull_meV_per_atom": 430, "magnetic_order": "none"}, "notes_on_the_results": {"notes": ["Electrons, whose edge lies at the zone-boundary point k = (0, 0.5, 0): 8.67 mₑ along a, 85 at 9° from [011] and 350 at 8° from [01−1], with a harmonic mean of 23.1. Their density-of-states mass, with all bands and valleys, is 12.7 mₑ. At the edge's own wavevector, the next band lies 0.24 eV higher. Among the states within 0.1 eV of the edge, that vertical distance falls to about 0.08 eV.", "HSE06 puts the conduction bottom at zone-boundary point k = (0, 0, 0.5), so the electrons' masses may differ from these.", "The remaining notes are on the crystal's structure and ground state.", "The crystal's relaxation moved far from the starting structure.", "Its volume ends 8% smaller than in the measured structure from which it began. The calculation leaves out thermal and zero-point expansion."], "on_the_method": {"known_error": "We have no test on crystals of molecules or on bands as narrow as its electrons' and holes', whose masses depend strongly on the functional, and whose real carriers often hop as small polarons."}}, "run_times": {"this_property": ["r²SCAN+rVV10 single point with band energies, 5 runs (58 atoms, 16 k-points): from 14 s (bands at 1 k-point) to 87 s (bands at 320 k-points) on 16 vCPUs (Intel Xeon), summing to 4.1 min.", "BoltzTraP2, band interpolation and Boltzmann transport (58 atoms, 9 bands, 156 irreducible k-points): 5 s on 4 vCPUs (AMD EPYC).", "Together these used 66 vCPU-minutes."]}}